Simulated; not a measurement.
{"formula": "Tl(H2S)(SH)", "space_group": "P-1", "property": "spin–orbit splittings at the band edges", "method": {"name": "r²SCAN with spin–orbit coupling", "program": "dft", "known_error": "In our tests on 11 semiconductors with no atom heavier than tellurium, r²SCAN's split-off energies were typically 5% under the measured ones (in Carrier and Wei, arXiv:cond-mat/0403409), while its gaps are usually too narrow, and its spin splittings have had only one test against measurement (Sakano et al., arXiv:1205.3005)."}, "notes": ["The bands, and so the gap, were made self-consistent with spin–orbit coupling, with no atom moved.", "The crystal has an inversion, which with time reversal keeps every level twofold, so no band's spins are split.", "Coordinates of k are in the reciprocal axes of the conventional cell.", "The remaining notes are on the crystal's structure and ground state.", "The gap in r²SCAN+rVV10 is typically 20 to 30% too narrow, by our tests.", "With spin–orbit coupling a gap in r²SCAN+rVV10 is usually too narrow, so it needn't be nearer the real one than the gap without."], "values": {"r²SCAN_gap_without_the_coupling_eV": 2.54, "r²SCAN_gap_with_the_coupling_eV": 2.38, "valence_top_at": "near k = (0.1, 0.1, 0.25)", "conduction_bottom_at": "near k = (0.04, 0.23, 0.31)", "valence_spin_splitting_meV": 0, "valence_spin_splitting_coefficient_α_eV_Å": 0, "conduction_spin_splitting_meV": 0, "conduction_spin_splitting_coefficient_α_eV_Å": 0}, "structure": {"cell": {"a": 5.071, "b": 6.614, "c": 7.653, "alpha": 66.8, "beta": 74.58, "gamma": 69.14}, "sites": [["Tl", "2i", -0.0041, 0.1452, 0.2125], ["H", "2i", 0.2373, 0.4832, 0.4995], ["H", "2i", 0.3551, 0.5678, 0.1407], ["H", "2i", 0.4311, 0.238, 0.7119], ["S", "2i", 0.3458, 0.2537, 0.5481], ["S", "2i", 0.3945, 0.7774, 0.047]], "relaxed_in": "r²SCAN+rVV10", "starting_structure": "a calculated one from the Alexandria database"}, "ground_state": {"method": "r²SCAN+rVV10", "program": "dft", "energy_above_hull_meV_per_atom": 29, "magnetic_order": "none"}, "notes_on_the_results": {"notes": ["Without the coupling, neither edge is a threefold level that lies clear of the other bands, so no split-off energy is given."]}, "run_times": {"this_property": ["r²SCAN single point (12 atoms, 60 k-points): 7 s on 4 vCPUs (Intel Xeon).", "r²SCAN single point (12 atoms, 192 k-points): 6 s on 16 vCPUs (AMD EPYC).", "r²SCAN single point with band energies (12 atoms, 60 k-points, bands at 191 k-points): 8 s on 16 vCPUs (AMD EPYC).", "r²SCAN single point with band energies, 4 runs (12 atoms, 60 k-points): from 10 s (bands at 31 k-points) to 12 s (bands at 15 k-points) on 4 vCPUs (Intel Xeon), summing to 43 s.", "r²SCAN+SOC single point with band energies (12 atoms, 60 k-points, with a search for the band edges over many further k-points): 7 s on 16 vCPUs (AMD EPYC).", "Together these used 8.9 vCPU-minutes."]}}